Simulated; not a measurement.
{"formula": "Y6IrO12", "space_group": "R-3", "property": "magnetic ordering temperature, exchange couplings and magnons", "method": {"name": "r²SCAN fit to collinear orders' energies, with a classical Monte Carlo", "program": "The DFT code and UppASD 6.0.2", "known_error": "On insulators in our tests, it came within a quarter of the measured ordering temperature for 8 of 17, and was mostly too high."}, "notes": ["These values belong to the calculated collinear order, which may well not be the real one, and another order would have others.", "The couplings are from the energies of collinear orders, with the relaxed crystal held. 6 runs were made, in cells of up to 38 atoms. The k-meshes have 24 to 27 points.", "They are fitted to E = −Σ J e·e over pairs of unit vectors, so a positive J favours parallel spins. There are 3 couplings, out to 9.3 Å, which take in those of longer bonds. They have as many terms as there are energies, so nothing tests the fit.", "The model leaves out anisotropy, which can hold a collinear order against a small gain.", "The Curie–Weiss temperature is much rougher than an ordering temperature, and can have the wrong sign where couplings compete.", "A coupling's neighbours are the number of such pairs that an atom of its first site has, on average.", "With the same couplings, quantum spins S would have mean-field and Curie–Weiss temperatures (S + 1)/S times as large as these classical ones.", "The values leave out spin–orbit coupling.", "The remaining notes are on the crystal's structure and ground state.", "With spin–orbit coupling a gap in r²SCAN is usually too narrow, so it needn't be nearer the real one than the gap without.", "The magnetic orders were compared without spin–orbit coupling, which is strong on Ir, and can change which is lowest.", "r²SCAN can choose the wrong magnetic order, or give one to a crystal that really has none."], "caution": "Some of these results are doubtful; see the notes after them.", "values": {"neel_temperature_K": null, "mean_field_temperature_K": null, "curie_weiss_temperature_K": -11, "model_keeps_the_order": false, "magnon_bandwidth_meV": null, "mean_spins_with_what_they_induce_μB": {"Ir": 3.0}, "chief_couplings": [{"pair": "Ir–Ir", "distance_Å": 6.43, "neighbours": 6, "spins": "33% opposed", "J_meV": -0.01}, {"pair": "Ir–Ir", "distance_Å": 8.39, "neighbours": 6, "spins": "67% opposed", "J_meV": -0.34}, {"pair": "Ir–Ir", "distance_Å": 9.32, "neighbours": 2, "spins": "opposed", "J_meV": -0.4}]}, "structure": {"cell": {"a": 9.756, "c": 9.324}, "sites": [["Y", "18f", 0.0427, 0.2547, 0.6443], ["Ir", "3a", 0, 0, 0], ["O", "18f", 0.0325, 0.2241, 0.401], ["O", "18f", 0.0413, 0.1859, 0.8892]], "relaxed_in": "r²SCAN", "starting_structure": "a calculated one from the Alexandria database"}, "ground_state": {"method": "r²SCAN", "program": "dft", "energy_above_hull_meV_per_atom": 0, "magnetic_order": "antiferromagnetic"}, "notes_on_the_results": {"notes": ["All of one atom's couplings add up to: Ir +1.46 meV. In such a sum each counts as positive where it favours this order. In the model, parallel spins lie 2.2 meV per spin above this order, with the structure held.", "Cooled in UppASD, the model ends in a spiral or canted state, 0.44 meV per spin below this order. That gain is 37.5% of the cooled state's energy. In that state the Ir–Ir pairs at 8.39 Å that are parallel in this order have a mean cosine of −0.90, and the Ir–Ir pairs at 9.32 Å that are opposed in this order have a mean cosine of −0.62.", "In a classical Monte Carlo (UppASD) the cooled state orders at 6.2 K, against 8.8 K in mean field. Since that state isn't the collinear order that was calculated, neither of its temperatures is given as a value. The order's stiffness depends on distant couplings, which stand in for all longer ones, so the Monte Carlo's figure is rough.", "The remaining notes are on the crystal's structure and ground state.", "The ground state's band edges weren't searched for again with spin–orbit coupling, so its gap with that may be too wide.", "Without a U, the gap in r²SCAN of a compound with moments on an open d shell can be several times too narrow."]}, "run_times": {"this_property": ["r²SCAN single point, 6 runs (38 atoms, spin-polarised): from 10 s (3×3×3 k-mesh) to 43 s (24 k-points) on 16 vCPUs, summing to 2.4 min.", "UppASD, classical Heisenberg Monte Carlo temperature scan with the model's ground state (2 spins and 14 couplings per cell, supercells of some thousands of spins): 28 s on 16 vCPUs (AMD EPYC).", "Together these used 45 vCPU-minutes."]}}